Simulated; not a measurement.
{"formula": "K2CeCoO4", "space_group": "I-4", "property": "magnetic ground state among collinear orders", "method": {"name": "r²SCAN+U (U = 1 eV on Ce and 2.3 eV on Co)", "program": "dft", "known_error": "On oxides and halides with a U in our tests, it told rightly whether a magnet has a net moment or is an antiferromagnet in 158 of 184, missed measured ordered moments by 0.3 μB on average, and gave an order to 10 of 11 that really have none."}, "notes": ["The moments are spins alone, and a site's is that within a sphere whose radius is about 0.4 of its atom's shortest bond.", "In our tests on oxides, the gap in r²SCAN with a U missed measured ones by 0.5 eV on average, and was about as often too wide as too narrow."], "caution": "Some of these results are doubtful; see the notes after them.", "structure": {"cell": {"a": 6.051, "c": 7.578}, "sites": [["K", "2a", 0, 0, 0], ["K", "2c", 0, 0.5, 0.25], ["Ce", "2b", 0, 0, 0.5], ["Co", "2d", 0, 0.5, 0.75], ["O", "8g", 0.1658, 0.2546, 0.64]], "relaxed_in": "r²SCAN+U (U = 1 eV on Ce and 2.3 eV on Co)", "starting_structure": "a calculated one from the Alexandria database"}, "values": {"magnetic_order": "antiferromagnetic", "kind_of_order_is_decided_in_this_method": true, "net_moment_μB_per_formula_unit": 0.0, "site_moments_μB": {"Co": [2.47, -2.47], "O": [0.04, -0.04]}, "list_of_orders": [{"order": "the ground state's order (spins opposed in all of the Co–Co pairs at 5.72 Å and none at 6.05 Å)", "energy_meV_per_magnetic_atom": -2.0}, {"order": "spins opposed in half of the Co–Co pairs at 5.72 Å and all at 6.05 Å", "energy_meV_per_magnetic_atom": -1.4}, {"order": "spins opposed in half of the Co–Co pairs at 5.72 Å and half at 6.05 Å", "energy_meV_per_magnetic_atom": -1.2}, {"order": "parallel spins", "energy_meV_per_magnetic_atom": 0}]}, "ground_state": {"method": "r²SCAN+U", "program": "dft", "energy_above_hull_meV_per_atom": 130}, "notes_on_the_results": {"notes": ["By their coarse meshes of k-points, the list's energies can be several meV off.", "Spins are opposed in all of the Co–Co pairs at 5.72 Å and in none at 6.05 Å. The spins form alternating (001) layers, 3.8 Å apart.", "This is the lowest state found from five collinear starts. The list's distances and energies, per Co, are from rougher runs with fewer k-points, on the structure relaxed from parallel spins. With the full k-points, and relaxed only where that promised a gain, this state lies 2.0 meV per Co below parallel spins. Relaxing this order promised next to no gain, so its structure is the one to which the parallel start relaxed. The list leaves out the state without moments, which lies at +2984.", "The electrons with a U may settle in several states, and this is the lowest that a search found in this cell."]}}